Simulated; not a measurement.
{"formula": "MgNiSiO4", "space_group": "Pnma", "property": "dielectric response", "method": {"name": "r²SCAN+U (U = 2.4 eV on Ni) finite displacements for the vibrations and the Born charges, by forces and Berry phases, and HSE06 perturbation theory for the electronic permittivity, at 0 K, in its magnetic order", "program": "dft", "known_error": "In our tests of this method on magnetic insulators in which HSE06 gave a value, most of them with a U, the electronic permittivity was typically 5% from the measured one (12 crystals, whose mean errors reached 10%), and the static one typically 7% (15, many measured at room temperature, whose mean errors reached 21%)."}, "notes": ["The indices and the reflectance, at normal incidence, hold well below the gap and above the vibrations, and the polarisability is by Clausius and Mossotti's relation. A single permittivity is a mean over directions, and the single index and the reflectance follow from the mean electronic permittivity. The principal indices are listed lowest first, and the birefringence is their spread.", "Tensors have x along a and y in the plane of a and b, and a Born tensor is that of the atom at its site's listed position, with a row for each direction of the field. An element's sites are numbered in the structure's order.", "The listed frequencies are harmonic, at Γ and transverse, with each degenerate set given once. Stability away from Γ wasn't calculated.", "The remaining notes are on the crystal's structure and ground state.", "In our tests on oxides of divalent Mn or Ni, the gap in r²SCAN with a U was mostly too narrow, by up to 1.8 eV.", "r²SCAN+U can choose the wrong magnetic order, or give one to a crystal that really has none."], "caution": "Some of these results are doubtful; see the notes after them.", "structure": {"cell": {"a": 10.073, "b": 5.961, "c": 4.755}, "sites": [["Mg", "4a", 0, 0, 0], ["Ni", "4c", 0.2262, 0.25, 0.4954], ["Si", "4c", 0.405, 0.25, 0.9288], ["O", "4c", 0.0538, 0.25, 0.7208], ["O", "4c", 0.4092, 0.25, 0.2681], ["O", "8d", 0.1639, 0.5313, 0.2768]], "relaxed_in": "r²SCAN+U (U = 2.4 eV on Ni)", "starting_structure": "a calculated one from the Materials Project"}, "values": {"static_permittivity": 7.05, "electronic_permittivity": 3.11, "ionic_permittivity": 3.94, "refractive_index": 1.76, "principal_refractive_indices": [1.762, 1.764, 1.765], "birefringence": 0.003, "reflectance_below_the_gap": 0.076, "electronic_polarisability_Å3_per_formula_unit": 7.04, "static_permittivity_tensor": [[7.57, 0, 0], [0, 6.86, 0], [0, 0, 6.71]], "electronic_permittivity_tensor": [[3.11, 0, 0], [0, 3.1, 0], [0, 0, 3.12]], "born_charges_e": [{"site": "Mg", "mean": 2.05, "tensor": [[1.95, -0.26, 0.04], [-0.22, 1.99, -0.13], [0.03, -0.12, 2.21]]}, {"site": "Ni", "mean": 2.13, "tensor": [[2.25, 0, 0.04], [0, 2.19, 0], [0.1, 0, 1.95]]}, {"site": "Si", "mean": 3.06, "tensor": [[3.02, 0, -0.06], [0, 2.98, 0], [0.11, 0, 3.19]]}, {"site": "O1", "mean": -1.82, "tensor": [[-2.34, 0, -0.04], [0, -1.49, 0], [0.02, 0, -1.63]]}, {"site": "O2", "mean": -1.82, "tensor": [[-1.6, 0, 0.15], [0, -1.44, 0], [0.1, 0, -2.43]]}, {"site": "O3", "mean": -1.8, "tensor": [[-1.64, 0.23, 0.17], [0.24, -2.12, 0.08], [0.14, 0.15, -1.64]]}], "infrared_active_frequencies_cm-1": [144, 183, 204, 207, 211, 234, 238, 286, 287, 298, 302, 314, 385, 392, 404, 406, 418, 427, 459, 465, 479, 495, 498, 500, 518, 523, 597, 611, 826, 827, 854, 860, 952, 973, 981], "permittivity_that_each_adds": [0.01, 0.01, 0.0, 0.0, 0.03, 0.25, 0.05, 0.09, 0.73, 0.13, 0.01, 0.02, 0.01, 0.03, 0.67, 0.28, 0.0, 0.07, 0.02, 0.17, 0.11, 0.15, 0.2, 0.13, 0.04, 0.0, 0.09, 0.0, 0.0, 0.05, 0.18, 0.22, 0.01, 0.16, 0.0], "other_optical_frequencies_cm-1": [111, 140, 146, 171, 183, 185, 195, 213, 216, 251, 263, 272, 291, 292, 293, 296, 298, 319, 320, 343, 358, 362, 372, 378, 418, 419, 427, 427, 440, 475, 504, 522, 558, 574, 576, 602, 619, 820, 829, 840, 846, 868, 881, 890, 967, 977], "highest_polar_longitudinal_frequency_cm-1": 1065}, "measured": ["Measured: static permittivity 6.61 (olivine, ceramic, microwave frequency, 91.1% dense, Hakki-Coleman resonator)."], "ground_state": {"method": "r²SCAN+U", "program": "dft", "energy_above_hull_meV_per_atom": 29, "magnetic_order": "antiferromagnetic"}, "notes_on_the_results": {"notes": ["Perturbation theory here doesn't take r²SCAN with spin, so the electronic permittivity is HSE06's, on the same structure. The field's k-mesh was a little too coarse. So HSE06's response is corrected by half of the change that PBEsol+U shows from that mesh to a converged one, since HSE06's electronic permittivity changed by about that share in our tests. Uncorrected, the mean electronic permittivity is 3.10.", "Of the 3.94 that the ions add to the mean permittivity, 0.73 comes from the vibration at 287 cm⁻¹ (kinetic energy 41% Mg, 25% O, 18% Si and 16% Ni) and 0.67 from that at 404 cm⁻¹ (57% Mg and 37% O). The lowest vibration that adds 0.1 or more is at 234 cm⁻¹ (43% Ni, 29% Mg and 19% O), and adds 0.25. The polar vibrations' mean frequency, weighted by what each adds and taken over inverse squares, is 371 cm⁻¹. That leaves out those under 234 cm⁻¹, which together add only 0.06.", "The lowest optical vibration's kinetic energy is 35% O, 30% Mg, 18% Ni and 17% Si, and the highest one's 54% O and 45% Si.", "The structure's symmetry forbids piezoelectricity.", "For comparison, the crystal was relaxed again and calculated wholly in PBEsol, with a U of 6.2 eV on Ni. Its volume there is 0.3% larger. Its gap on the k-mesh is then 4.17 eV. That gives a mean electronic permittivity of 3.41 and a static one of 7.50, with the lowest vibration at 107 cm⁻¹. That relaxation, and any run in PBEsol with phonons or Berry phases, count in this record's times, but not in its values.", "The remaining notes are on the crystal's structure and ground state.", "The crystal lies 29 meV per atom above another structure of this formula, one from OQMD in space group Pnma too but with its atoms arranged differently."]}, "run_times": {"this_property": ["r²SCAN+U finite-difference Γ-point phonons with their ground state (28 atoms, 36 k-points, spin-polarised): 27 min on 16 vCPUs (AMD EPYC).", "r²SCAN+U single point with Berry-phase polarisation, 26 runs (28 atoms, 60 k-points, spin-polarised): 2.5 to 21 min each on 4 vCPUs, summing to 3.5 h.", "HSE06 single point (28 atoms, 12 k-points, spin-polarised): 48 s on 16 vCPUs (AMD EPYC).", "HSE06 DFPT permittivity and Born charges with their ground state (28 atoms, 12 k-points, spin-polarised): 19 min on 16 vCPUs (AMD EPYC).", "PBEsol+U single point, 3 runs (28 atoms, spin-polarised): from 20 s (36 k-points) to 95 s (144 k-points) on 4 vCPUs, summing to 3.4 min.", "PBEsol+U single point with band energies, 4 runs (28 atoms, 144 k-points, spin-polarised): from 53 s (bands at 32 k-points) to 4.6 min (bands at 72 k-points) on 4 vCPUs, summing to 9.6 min.", "PBEsol+U DFPT permittivity and Born charges with their ground state (28 atoms, 12 k-points, spin-polarised): 4.6 min on 4 vCPUs (Intel Xeon 6975P-C).", "PBEsol+U DFPT permittivity and Born charges with their ground state (28 atoms, 36 k-points, 144-point k-mesh for the field's response in a reduced basis, spin-polarised): 4.6 min on 16 vCPUs (Intel Xeon).", "PBEsol+U relaxation (28 atoms, 36 k-points, spin-polarised, 5 steps): 30 s on 4 vCPUs (AMD EPYC 9R45).", "PBEsol+U DFPT Γ-point phonons, permittivity and Born charges with their ground state (28 atoms, 36 k-points, 144-point k-mesh for the field's response in a reduced basis, spin-polarised): 39 min on 16 vCPUs (Intel Xeon).", "Together these used 39 vCPU-hours."]}}